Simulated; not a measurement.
{"property": "core-level binding energies and their shifts (XPS)", "surface": "hydroxylated hexagonal La₂O₃(0001), with 10.0 OH per nm²", "species": "XeF2 (xenon difluoride), after a reaction on the surface. It is split into Xe (with no bond to the surface) and 2 × F (bonded to the surface's La). Within the adsorbate 2 Xe–F bonds opened. Within the slab 3 La–O bonds opened and 1 La–O and 1 O–O bonds formed.", "structure_from": "r²SCAN+rVV10 in our DFT code relaxed it, after a search with a learned potential. That search was for the whole adsorbate and met this product on the way, so other products may lie lower, and the barrier to it wasn't calculated. In that functional it lies at -4.72 eV from the clean slab and the free adsorbate.", "series": ["Core levels of the products of the adsorption of fluorinating gases on hydroxylated hexagonal La₂O₃(0001), with 10.0 OH per nm², changing the gas", "Core levels of the products of the adsorption of XeF2 on hydroxylated crystalline oxides, changing the oxide"], "slab": "The slab was cut from the bulk crystal, with 2 layers of five planes, of which the lowest is held. Water was split on it, at places that were sought with the learned potential PET-MAD and ranked in r²SCAN+rVV10. Its top layer is an oxyhydroxide, with one OH in twelve buried. Its back is bare and relaxed. Here its cell has 60 O, 36 La, 12 H, Xe and 2 F in all, on 1.20 nm², which makes 0.83 of the added species per nm². The ending has many forms. This is the lowest that a search found in this cell, and an adsorbate may bring about a lower one. The clean face is metastable, as a rearranged form of a slab of 108 atoms lies about 0.2 eV lower in r²SCAN+rVV10.", "definition": "A binding energy is the energy that takes one electron out of that atom's core shell, with the other electrons relaxed and the nuclei held, as in the main line of an X-ray photoelectron spectrum (XPS). It counts from the clean face's vacuum level, with the substrate's own lines held where they are on the clean face, as spectra are aligned in practice. A measured spectrum counts from the sample's Fermi level, and so lies several eV lower, so it's the distances between the lines here, the substrate's included, that compare with one. A shift is this line less the other, so that a positive one is a higher binding energy. Its initial-state part is the change in the depth of the shell's Kohn–Sham level without a hole, and its final-state part is the rest, which is negative where the hole is better screened. Satellites, multiplets and vibrations are left out.", "method": "Plane-wave PAW DFT in VASP 6.6.1, in r²SCAN, HSE06 and PBEsol, all on that one structure, with a cutoff of 450 eV, real-space projectors, Gaussian smearing of 0.05 eV, the Γ point, and the Coulomb kernel cut off across the vacuum. The PAW files are O, La, H, Xe_GW and F. Each energy is the difference of two self-consistent total energies, with and without the hole (ΔSCF). The hole is spherical and has no spin, and the rest of the core is frozen. The runs have no spin. The electron leaves the slab. Our own classical correction turns the thin slab, with a hole in every cell, into a thick solid with one hole. It treats the hole as a charge in a layered dielectric (after Komsa and Pasquarello, Phys. Rev. Lett. 110, 095505, 2013), whose permittivity is the slab's own answer to a field in r²SCAN. With a hole the bands' fillings are held, with few or no empty bands, so VASP's warnings of too few bands and of their order are expected. The energy is minimised until a step gains under 3 meV, or for at most 16 steps (twice, if those still gain over 30), in PBEsol from the ground state's orbitals, and then in each other functional from the last one's. That aims at the state which grows out of the ground state, though where the hole pulls an empty level down, electrons can drift into it. Charges are Bader's, from critic2, and count the hole's own. They're only a rough guide to a shift, since a hole makes its atom's basin swell, and the border between two atoms of one element moves easily. So a species' gain of Bader electrons overstates what the hole draws from the slab, most of all where its atom is bonded to the surface. A bond here is a distance within about 0.4 Å of the sum of two covalent radii.", "scale": "The calculation gives only differences, so each functional is made to match one measured line of each element, which no shift depends on: F 1s at 694.31 eV in HF gas (as given by Beach, 1985); Xe 3d5/2 at 676.7 eV in Xe gas (as given by Schippers et al., 2014); O 1s at 539.9 eV in H2O gas (as given by Ozaki et al., 2016).", "known_errors": "Our lab check was on OH, water and small molecules on oxides, half of them on TiO₂. r²SCAN missed 14 measured shifts between two lines of one element in one sample by 0.30 eV on average, or 11% of their mean size (HSE06 by 0.31 eV and PBEsol by 0.29 eV), and by 1.1 at most, and had the right sign in 14 of the 14 of 0.2 eV or more. It missed 4 distances between lines of unlike elements by 0.34 eV on average, or 0.16% (HSE06 by 0.26 eV and PBEsol by 0.53 eV), and by 0.5 at most. That met our own marks. It had no case like this one, with such a species on this sort of substrate, so these values' errors may be larger. On the molecules by which we chose the PAW files, r²SCAN's shifts differed on average from those of all-electron PySCF, whose whole core relaxes, by 0.03 eV for F (3%; 8 molecules; 0.01 eV in the final-state part alone), 0.04 eV for Xe (1%; 2 molecules; 0.05 eV in the final-state part alone) and 0.03 eV for O (2%; 8 molecules; 0.05 eV in the final-state part alone). In tests on a few insulators and semiconductors, a line moved by 0.03 eV on average and 0.16 at most with the holes twice as far apart, at the same coverage (21 holes, in PBEsol); by 0.03 eV on average and 0.10 at most with a thicker slab (9 holes, in PBEsol); by 0.01 eV on average and 0.08 at most with a finer k-mesh (15 holes, in PBEsol); by 0.03 eV on average and 0.13 at most with a cutoff of 600 eV and exact projectors (9 holes, in r²SCAN). Between our thin slabs of one compound, the distance of the substrate's own lines from each other varies by up to about 0.4 eV (0.7 in SrTiO₃). No shift of a surface species from a free molecule was checked against measurements, and such a one also has the error of the face's vacuum level. The lines are for this coverage, and include the field of the species in the other cells. In three PBEsol tests outside metals, a quarter of the coverage moved a line by 0.14 to 0.37 eV, or 14 to 27% of the species' change to the vacuum level. A line also depends on its structure: bonds 0.02 Å shorter moved one molecule's Hf 4f by 0.22 eV.", "not_calculated": "La's line, which charge transfer splits in two.", "substrate": {"about": "Its own lines are of a hole on one atom near the clean slab's middle, which is only 6 Å under its outermost atoms, moved by their initial-state shifts to the mean of that element's atoms there.", "doubt": "The energy of the hole in O was slow to settle, so such a line, and the shifts from it, are less sure.", "binding_energy_eV": {"O 1s": {"r²SCAN": 532.08, "HSE06": 532.0, "PBEsol": 532.34}}, "standard_deviation_of_those_atoms'_levels_in_r²SCAN_eV": {"O": 0.11}, "electronic_permittivity_in_the_slab's_middle_in_r²SCAN": 4.2, "change_of_the_vacuum_level_from_the_clean_face's_in_r²SCAN_eV": 0.98}, "lines": [{"line": "F 1s", "atom": "F1", "which_is": "F, bonded to 3 La of the surface", "atoms_like_it_with_itself": 1, "bond_lengths_ang": {"surface La": [2.44, 2.44, 2.65]}, "height_over_the_clean_face's_outermost_heavy_atom_ang": -0.7, "doubt": "Its energy was slow to settle, as La₂O₃'s is without a hole too, and so is a little less sure.", "binding_energy_eV": {"r²SCAN": 687.44, "HSE06": 687.34, "PBEsol": 687.45}, "shifts": [{"from": "free XeF2's F bonded to Xe", "eV": {"r²SCAN": -3.9, "HSE06": -3.88, "PBEsol": -4.01}, "initial-state_part_in_r²SCAN_eV": -2.74, "final-state_part_in_r²SCAN_eV": -1.16}], "in_r²SCAN": {"bader_charge_without_and_with_the_hole_e": [-0.82, -0.04], "species'_gain_of_bader_electrons_with_the_hole": 0.19, "correction_for_the_hole's_images_already_included_eV": 2.95}}, {"line": "Xe 3d5/2", "atom": "Xe2", "which_is": "Xe (which has no bond to the surface)", "atoms_like_it_with_itself": 1, "height_over_the_clean_face's_outermost_heavy_atom_ang": 2.3, "doubt": "Its energy was slow to settle, as La₂O₃'s is without a hole too, and so is a little less sure.", "binding_energy_eV": {"r²SCAN": 674.68, "HSE06": 674.64, "PBEsol": 674.62}, "shifts": [{"from": "free XeF2's Xe bonded to 2 F", "eV": {"r²SCAN": -4.94, "HSE06": -5.19, "PBEsol": -4.86}, "initial-state_part_in_r²SCAN_eV": -4.01, "final-state_part_in_r²SCAN_eV": -0.93}], "in_r²SCAN": {"bader_charge_without_and_with_the_hole_e": [0.02, 0.96], "species'_gain_of_bader_electrons_with_the_hole": 0.08, "correction_for_the_hole's_images_already_included_eV": 3.48}}, {"line": "F 1s", "atom": "F3", "which_is": "F, bonded to La of the surface", "atoms_like_it_with_itself": 1, "bond_lengths_ang": {"surface La": [2.36]}, "hydrogen_bonds": ["accepted from O, 1.90 Å from the H", "accepted from O, 1.95 Å from the H", "accepted from O, 1.83 Å from the H"], "height_over_the_clean_face's_outermost_heavy_atom_ang": 0.7, "doubt": "Its energy was slow to settle, as La₂O₃'s is without a hole too, and so is a little less sure.", "binding_energy_eV": {"r²SCAN": 686.56, "HSE06": 686.42, "PBEsol": 686.71}, "shifts": [{"from": "free XeF2's F bonded to Xe", "eV": {"r²SCAN": -4.78, "HSE06": -4.8, "PBEsol": -4.75}, "initial-state_part_in_r²SCAN_eV": -3.79, "final-state_part_in_r²SCAN_eV": -0.99}], "in_r²SCAN": {"bader_charge_without_and_with_the_hole_e": [-0.82, -0.03], "species'_gain_of_bader_electrons_with_the_hole": 0.2, "correction_for_the_hole's_images_already_included_eV": 3.09}}, {"line": "O 1s", "atom": "O4", "which_is": "surface O bonded to 5 La", "atoms_like_it_with_itself": 1, "bond_lengths_ang": {"La": [2.42, 2.57, 2.66, 2.86, 3.09]}, "height_over_the_clean_face's_outermost_heavy_atom_ang": -3.3, "doubt": "Its energy was slow to settle, as La₂O₃'s is without a hole too, and so is a little less sure.", "binding_energy_eV": {"r²SCAN": 531.83, "HSE06": 531.73, "PBEsol": 532.06}, "shifts": [{"from": "the substrate's own line", "eV": {"r²SCAN": -0.25, "HSE06": -0.27, "PBEsol": -0.27}, "initial-state_part_in_r²SCAN_eV": -0.08, "final-state_part_in_r²SCAN_eV": -0.17}], "in_r²SCAN": {"bader_charge_without_and_with_the_hole_e": [-1.41, -0.85], "correction_for_the_hole's_images_already_included_eV": 2.76}}, {"line": "O 1s", "atom": "O5", "which_is": "surface O bonded to O and 5 La", "atoms_like_it_with_itself": 1, "bond_lengths_ang": {"O": [1.46], "La": [2.46, 2.66, 2.71, 2.79, 2.87]}, "height_over_the_clean_face's_outermost_heavy_atom_ang": -3.5, "doubt": "Its energy was slow to settle, as La₂O₃'s is without a hole too, and so is a little less sure.", "binding_energy_eV": {"r²SCAN": 535.14, "HSE06": 535.16, "PBEsol": 535.32}, "shifts": [{"from": "the substrate's own line", "eV": {"r²SCAN": 3.06, "HSE06": 3.15, "PBEsol": 2.98}, "initial-state_part_in_r²SCAN_eV": 2.65, "final-state_part_in_r²SCAN_eV": 0.41}], "in_r²SCAN": {"bader_charge_without_and_with_the_hole_e": [-0.78, -0.45], "correction_for_the_hole's_images_already_included_eV": 2.77}}, {"line": "O 1s", "atom": "O6", "which_is": "surface O bonded to O and 3 La", "atoms_like_it_with_itself": 1, "bond_lengths_ang": {"O": [1.46], "La": [2.41, 2.5, 2.56]}, "height_over_the_clean_face's_outermost_heavy_atom_ang": -2.7, "doubt": "Its energy was slow to settle, as La₂O₃'s is without a hole too, and so is a little less sure.", "binding_energy_eV": {"r²SCAN": 534.99, "HSE06": 535.03, "PBEsol": 535.18}, "shifts": [{"from": "the substrate's own line", "eV": {"r²SCAN": 2.91, "HSE06": 3.03, "PBEsol": 2.85}, "initial-state_part_in_r²SCAN_eV": 2.46, "final-state_part_in_r²SCAN_eV": 0.45}], "in_r²SCAN": {"bader_charge_without_and_with_the_hole_e": [-0.72, -0.42], "correction_for_the_hole's_images_already_included_eV": 2.77}}, {"line": "O 1s", "atom": "O7", "which_is": "surface O bonded to H and 2 La", "atoms_like_it_with_itself": 1, "bond_lengths_ang": {"H": [0.96], "La": [2.43, 2.46]}, "height_over_the_clean_face's_outermost_heavy_atom_ang": 0.2, "doubt": "Its energy was slow to settle, as La₂O₃'s is without a hole too, and so is a little less sure.", "binding_energy_eV": {"r²SCAN": 534.1, "HSE06": 534.04, "PBEsol": 534.16}, "shifts": [{"from": "the substrate's own line", "eV": {"r²SCAN": 2.02, "HSE06": 2.04, "PBEsol": 1.82}, "initial-state_part_in_r²SCAN_eV": 0.59, "final-state_part_in_r²SCAN_eV": 1.43}], "in_r²SCAN": {"bader_charge_without_and_with_the_hole_e": [-1.37, -0.82], "correction_for_the_hole's_images_already_included_eV": 3.06}}], "agreement_of_the_functionals": {"shifts_whose_sign_they_agree_on": 7, "shifts_whose_sign_they_disagree_on": 0, "their_mean_span": "0.16 eV, or 5% of the shifts' mean size"}, "clean_face's_top_atoms'_binding_energies_in_r²SCAN_eV": ["O bonded to H and 2 La, 0.0 Å deep: 534.17", "O bonded to H and 3 La, 0.3 Å deep: 534.66", "O bonded to 4 La, 2.4 Å deep: 532.16", "O bonded to 6 La, 3.3 Å deep: 531.82", "O bonded to 5 La, 3.2 Å deep: 531.90"], "structure": {"about": "In Å, with z along the outward normal. The atoms with lines are numbered, and the rest of the species and the slab's nearest atoms follow.", "cell_ang": [[11.786, 0.0, 0.0], [-5.893, 10.207, 0.0], [0.0, 0.0, 24.0]], "atoms": ["F1 0.00 0.00 0.00", "Xe2 -1.35 -0.90 3.02", "F3 2.60 -0.78 1.38", "O4 -0.17 -1.91 -2.64", "O5 -2.28 1.20 -2.80", "O6 -1.06 1.08 -2.02", "O7 -2.06 2.31 0.91", "H -2.12 1.70 1.65", "H 3.96 -1.96 1.10", "H 4.07 0.16 0.64", "H 2.19 1.12 1.21", "La 2.12 -0.76 -0.92", "H 1.73 -2.91 0.73", "La -1.88 -1.02 -1.17", "La -3.61 2.56 -0.94", "La -3.95 0.10 -4.24", "La 0.01 2.62 -0.37", "La 0.02 0.15 -4.15", "H -3.66 4.28 1.31", "La -1.95 -3.21 -4.14", "O 4.38 0.35 -0.26", "La -2.01 3.57 -4.10", "O 4.58 -2.47 0.54", "O -1.71 3.74 -1.67", "O 2.11 1.81 0.54", "O -3.97 2.47 -4.70", "La 1.93 -3.19 -4.09", "O 1.67 -3.02 -0.22", "O -3.96 4.51 0.42", "O -1.95 -0.94 -4.89", "O -3.92 0.23 -0.26"]}, "run_times": ["the ground state of a slab in VASP, in PBEsol and then r²SCAN and then HSE06, with its answer to a field (111 atoms): 5,403 s on 16 vCPUs (AMD EPYC).", "a core hole of a slab in VASP, in PBEsol and then r²SCAN and then HSE06, 7 runs (111 atoms): 2,214 to 2,979 s each on 16 vCPUs (AMD EPYC, Intel Xeon)."]}